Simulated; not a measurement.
{"material": "amorphous Zr₇₅Al₁₃Si₁₂ oxide", "family": "amorphous high-κ oxides", "design": {"base": "Zr", "second": "Si", "second_percent": 12, "third": "Al", "third_percent": 13, "fourth": null, "fourth_percent": 0, "nitrogen": 0}, "nominal_atomic_percent": {"Al": 4.43, "O": 65.93, "Si": 4.09, "Zr": 25.55}, "method": "One cell of this glass, which learned potentials quenched from the melt and DFT then relaxed. One cell's values scatter about the glass's. Springs kept the hot anions from pairing. So fast a quench leaves more disorder than a real glass has, and the composition may really crystallise or unmix. VASP then calculated the cells in r²SCAN+rVV10 at one k-point, without spin. A learned potential proposes how the ions follow a strain or a field, and directions in which it slides are pinned. That can leave one cell's modulus a fifth too high. The moduli are Voigt's averages, an upper bound. Neighbours are counted within 1.32 times the cation's usual distance to its three nearest anions, and their means are over the cations. The mean bond length averages each kind of bond's median. The formation energy is from the elements' crystals and molecules, with no correction. The electrons' responses are plain r²SCAN's. The spectrum is of independent electrons on a finer mesh, with the empty bands raised by HSE06's shift. Tauc's line is fitted where α is 30,000 to 200,000 per cm, and no gap is given where it ends well below the cells' lowest transitions. The index is at 633 nm, from ε∞ in a finite field, with that spectrum's dispersion.", "check_against_measurements": {"summary": "Against measurements on dense films and bulk glasses of oxides and oxynitrides, this method's mean error, and its root-mean-square error in a change, were: density 1% low and 5% (45 cases); Young's modulus 18% low and 21% (29 cases); index 1% high and 3% (34 cases); dielectric constant κ 3% low and 37% (76 cases); Tauc gap 13% low and 23% (31 cases, and 1 with no value). Over amorphous materials of all sorts, they were 1% high and 2% for 50 bond lengths, and 1% high and 13% for 53 coordination numbers. No formation energy or thermal conductivity was compared.", "properties": {"density": {"bar": "met", "least_change_taken_as_resolved": "12%"}, "Young's modulus": {"bar": "missed, with an error in a change of 21% (23% among films), against a bar of 11% and 64% for predicting no change", "least_change_taken_as_resolved": "26%"}, "refractive index": {"bar": "missed, with an error in a change of 4.1% among films, against a bar of 3.5% and 19% for predicting no change", "least_change_taken_as_resolved": "7%"}, "dielectric constant κ": {"bar": "missed, with an error in a change of 37% (45% among films), against a bar of 15% and 90% for predicting no change", "least_change_taken_as_resolved": "57%"}, "Tauc gap": {"bar": "missed, with an error in a change of 23%, against a bar of 9% and 39% for predicting no change", "least_change_taken_as_resolved": "26%"}, "mean bond length": {"bar": "missed, with an error in a change of 2.7% among films, against a bar of 2% and 22% for predicting no change", "least_change_taken_as_resolved": "4%"}, "mean coordination number": {"bar": "missed, with an error in a change of 13% (15% among films), against a bar of 10% and 69% for predicting no change", "least_change_taken_as_resolved": "17%"}}}, "known_limit": "In the comparison with measurements, five of nine films with much La or Zr had a calculated κ of 1.6 to 1.8 times the measured one, though two of LaLuO₃ had a third too little. So a rise in κ that comes from adding either may not be real.", "atoms_in_the_cell": {"Al": 4, "O": 66, "Si": 4, "Zr": 26}, "density_g_per_cm3": 4.88, "youngs_modulus_gpa": 131.858, "mean_coordination": 5.853, "mean_bond_length_angstrom": 2.072, "formation_energy_ev_per_atom": -3.507, "static_dielectric_constant": 19.623, "refractive_index": 2.062, "tauc_gap_ev": 5.405, "bulk_modulus_gpa": 120.7, "shear_modulus_gpa": 50.025, "electronic_dielectric_constant": 4.122, "hse06_gap_between_levels_at_gamma_ev": 5.166, "failures": [], "structure_from_the_learned_potential": {"cubic_cell_side_angstrom": 10.749, "positions_angstrom": {"Al": [[10.115, 8.56, 4.013], [8.144, 3.407, 9.342], [4.032, 1.371, 4.389], [8.806, 10.699, 2.945]], "O": [[5.666, 2.979, 0.905], [6.496, 1.087, 10.212], [8.678, 10.028, 7.005], [5.291, 4.764, 2.784], [0.029, 1.159, 0.869], [3.815, 0.597, 8.942], [2.533, 1.456, 5.351], [4.393, 10.666, 6.542], [0.57, 7.422, 8.222], [1.884, 8.314, 2.664], [1.625, 5.764, 10.343], [10.035, 9.568, 2.405], [0.485, 9.486, 5.118], [10.31, 5.375, 1.011], [1.874, 5.643, 3.465], [3.384, 6.363, 1.496], [8.15, 5.637, 4.204], [3.501, 4.04, 10.15], [3.007, 8.525, 5.567], [0.279, 7.894, 0.299], [10.335, 6.968, 3.13], [1.917, 10.232, 0.516], [8.637, 2.675, 0.118], [10.245, 4.083, 3.67], [5.143, 9.217, 0.787], [1.336, 4.063, 8.359], [3.8, 1.269, 0.5], [9.358, 4.645, 9.044], [8.252, 4.184, 2.081], [9.901, 4.981, 6.393], [6.592, 2.476, 3.163], [6.447, 5.787, 7.16], [1.771, 9.667, 7.582], [4.014, 2.949, 7.707], [5.791, 6.656, 10.01], [1.279, 3.804, 5.604], [4.161, 10.389, 3.97], [6.579, 10.51, 5.436], [5.324, 2.05, 5.482], [6.523, 1.175, 7.709], [1.546, 0.642, 3.172], [0.838, 1.613, 7.491], [7.193, 10.583, 2.253], [3.475, 5.891, 8.208], [7.537, 3.808, 5.955], [10.068, 9.934, 9.06], [9.756, 2.269, 5.421], [8.874, 2.117, 8.33], [4.314, 4.752, 5.537], [1.881, 6.277, 6.159], [6.94, 9.261, 9.261], [7.388, 7.741, 2.376], [9.093, 1.712, 2.825], [8.445, 7.178, 0.133], [3.944, 2.45, 3.003], [8.617, 7.209, 8.076], [4.834, 8.107, 7.309], [9.849, 7.485, 5.57], [8.706, 9.672, 4.403], [6.42, 3.62, 8.909], [1.219, 3.01, 2.508], [4.903, 7.445, 3.993], [3.254, 8.129, 9.598], [8.533, 10.484, 0.222], [7.102, 8.113, 5.935], [1.115, 3.14, 0.04]], "Si": [[7.844, 9.533, 5.74], [1.873, 4.213, 9.893], [5.732, 0.791, 6.419], [5.29, 3.204, 2.476]], "Zr": [[0.341, 5.71, 4.846], [2.199, 9.642, 3.991], [0.755, 2.287, 4.345], [7.095, 8.923, 0.831], [4.853, 2.304, 9.709], [8.099, 0.181, 8.963], [8.607, 6.195, 2.135], [3.712, 9.977, 10.474], [5.796, 3.877, 6.875], [10.304, 3.124, 7.32], [10.17, 3.313, 1.448], [6.516, 7.497, 8.391], [10.605, 9.929, 0.36], [10.563, 8.97, 7.267], [7.3, 1.657, 1.245], [4.977, 8.853, 5.349], [9.955, 6.542, 9.669], [2.575, 0.756, 7.333], [8.225, 6.094, 6.169], [1.983, 1.501, 1.351], [3.912, 5.858, 3.621], [8.331, 3.447, 4.109], [2.743, 4.525, 6.845], [3.881, 6.271, 10.285], [1.284, 6.669, 1.628], [2.748, 7.718, 7.507]]}}, "structure_relaxed_by_dft": {"cubic_cell_side_angstrom": 10.748, "positions_angstrom": {"Al": [[10.122, 8.561, 4.005], [8.14, 3.411, 9.343], [4.032, 1.377, 4.383], [8.806, 10.693, 2.947]], "O": [[5.668, 2.975, 0.907], [6.485, 1.076, 10.209], [8.671, 10.024, 6.998], [5.31, 4.767, 2.796], [0.023, 1.159, 0.862], [3.809, 0.613, 8.936], [2.531, 1.449, 5.345], [4.393, 10.663, 6.545], [0.573, 7.421, 8.223], [1.876, 8.3, 2.693], [1.615, 5.767, 10.34], [10.036, 9.568, 2.4], [0.483, 9.499, 5.112], [10.302, 5.376, 1.013], [1.867, 5.622, 3.459], [3.377, 6.354, 1.497], [8.183, 5.631, 4.211], [3.501, 4.046, 10.152], [3.009, 8.525, 5.57], [0.283, 7.895, 0.295], [10.33, 6.971, 3.13], [1.916, 10.226, 0.518], [8.633, 2.688, 0.12], [10.246, 4.072, 3.664], [5.14, 9.195, 0.791], [1.334, 4.067, 8.359], [3.803, 1.258, 0.503], [9.354, 4.64, 9.026], [8.247, 4.175, 2.09], [9.906, 4.977, 6.389], [6.603, 2.463, 3.169], [6.452, 5.794, 7.17], [1.768, 9.666, 7.57], [4.006, 2.965, 7.706], [5.795, 6.661, 10.018], [1.278, 3.796, 5.604], [4.162, 10.395, 3.97], [6.577, 10.51, 5.423], [5.316, 2.056, 5.485], [6.532, 1.16, 7.703], [1.545, 0.641, 3.167], [0.835, 1.619, 7.498], [7.197, 10.575, 2.251], [3.476, 5.887, 8.207], [7.531, 3.814, 5.958], [10.058, 9.924, 9.053], [9.745, 2.271, 5.424], [8.873, 2.113, 8.342], [4.312, 4.756, 5.532], [1.872, 6.279, 6.155], [6.935, 9.26, 9.272], [7.382, 7.739, 2.393], [9.104, 1.702, 2.826], [8.454, 7.193, 0.135], [3.953, 2.459, 3.004], [8.62, 7.212, 8.072], [4.838, 8.105, 7.308], [9.855, 7.491, 5.571], [8.706, 9.662, 4.394], [6.421, 3.605, 8.904], [1.226, 3.007, 2.512], [4.892, 7.461, 3.98], [3.253, 8.13, 9.594], [8.533, 10.497, 0.225], [7.103, 8.107, 5.933], [1.117, 3.137, 0.044]], "Si": [[7.84, 9.532, 5.73], [1.871, 4.216, 9.895], [5.733, 0.791, 6.413], [5.305, 3.206, 2.482]], "Zr": [[0.342, 5.703, 4.838], [2.202, 9.646, 4.001], [0.75, 2.28, 4.341], [7.093, 8.913, 0.839], [4.849, 2.316, 9.71], [8.095, 0.179, 8.951], [8.595, 6.188, 2.144], [3.72, 9.98, 10.472], [5.786, 3.893, 6.868], [10.301, 3.134, 7.334], [10.171, 3.311, 1.453], [6.513, 7.503, 8.393], [10.598, 9.927, 0.354], [10.557, 8.97, 7.261], [7.301, 1.641, 1.23], [4.985, 8.851, 5.348], [9.963, 6.547, 9.669], [2.575, 0.758, 7.328], [8.233, 6.096, 6.176], [1.975, 1.501, 1.339], [3.905, 5.868, 3.598], [8.329, 3.435, 4.116], [2.738, 4.521, 6.838], [3.884, 6.278, 10.281], [1.274, 6.665, 1.627], [2.74, 7.716, 7.504]]}}, "run_times": ["melt and quench on the learned potential PET-MAD-S 1.6 (with VASP's single points, to correct its pressure), 6 runs (97 to 102 atoms): 2,856 to 6,950 s each on 4 vCPUs (AMD EPYC, Intel Xeon).", "r²SCAN+rVV10 relaxation in VASP, 6 runs (97 to 102 atoms): 197 to 1,417 s each on 16 vCPUs (AMD EPYC, Intel Xeon).", "r²SCAN response to a field in VASP, 4 runs (97 to 102 atoms): 1,440 to 2,478 s each on 16 vCPUs (AMD EPYC).", "r²SCAN+rVV10 force constants in VASP, 4 runs (97 to 102 atoms): 356 to 573 s each on 16 vCPUs (AMD EPYC, Intel Xeon).", "r²SCAN+rVV10 elastic constants in VASP, 6 runs (97 to 102 atoms): 635 to 807 s each on 16 vCPUs (AMD EPYC, Intel Xeon).", "HSE06 levels in VASP, 4 runs (97 to 102 atoms): 141 to 313 s each on 16 vCPUs (AMD EPYC, Intel Xeon).", "r²SCAN optical spectrum in VASP, 4 runs (97 to 102 atoms): 466 to 817 s each on 16 vCPUs (AMD EPYC, Intel Xeon)."]}